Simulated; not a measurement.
{"material": "amorphous SiO₂/largely crystalline HfO₂ with an oxide layer of 75% Ba and 25% Tb", "family": "dipole layers between amorphous silica and largely crystalline hafnia", "design": {"dopant": "Tb", "codopant": "Ba", "share": 75}, "added_cations_1e14_per_cm2": {"Ba": 5.44, "Tb": 1.81}, "method": "Learned potentials made this structure. NEP89 quenched the two films, and PET-MAD relaxed them, and then, with every mass set to 25 u, melted the middle of the stack at 5000 K, held it at 3200 K for 4.5 ps, cooled it to 1400 K in 9 ps and then to 100 K, and relaxed it. r²SCAN in our DFT code at 500 eV (PAW, Γ point, dipole correction) then relaxed it for up to 12 steps, towards 0.12 eV/Å. Atoms tagged 0 stayed where the potentials put them, and those tagged 2 moved as one body. The undoped stacks' and crystalline oxides' values were calculated beforehand in our DFT code, with the same PAW files. A threshold shift is the vacuum step of a blank, which is the same stack with a layer of HfO₂, less this stack's. The learned potential is poor for open 4f shells, so it melted Y in place of Tb, and only the DFT relaxation tells the two apart. There Tb is trivalent, with its 4f electrons held in the core, so their levels are left out of the gap.", "check_against_measurements": "This method missed its check: for six elements, differences between mean shifts were 0.32 V off, where 0.25 was allowed and predicting no change gives 0.44. That supports a large change's direction, and not its size. The other quantities are unchecked. No measured shift was compared for Ba. No measured shift was compared for Tb.", "limits": "There is no silicon channel, gate metal or fixed charge, and the layer was put at the interface by hand. The potentials have no explicit long-range electrostatics. PET-MAD's energies favour large dipoles more than r²SCAN's do, so it probably exaggerates differences between layers. The slab's free faces can set its gap. The melt's height is fixed by an assumed volume for each oxide, which the added thickness mostly repeats.", "note": "This is one small glass. Its step scatters from glass to glass by 0.6 to 1.2 V, depending on the layer, so only the mean of many is a prediction. A state's shares are as our DFT code divides it among the atoms, and another division would give other shares.", "caution": "Some of these results are doubtful; see the notes after them.", "zero_of_the_shifts": "The blank only adds HfO₂ to HfO₂, which should shift nothing, yet its vacuum step lies 0.26 ± 0.05 V from that of the stack with no layer, for an unknown cause. So the zero of these shifts is unsure by about that much, and those from the blank were mostly more negative than the measured ones.", "threshold_shift_of_all_cells_V": {"mean": -1.059, "standard_error": 0.084, "cells": 127, "mean_from_the_stack_with_no_layer": -0.798}, "r2SCAN": {"vacuum_step_hafnia_less_silica_eV": 0.106, "slab_gap_eV": 3.647, "highest_filled_state_shares": {"O": 0.95, "Si": 0.0, "Hf": 0.05, "Tb": 0.0, "Ba": 0.0}, "lowest_empty_state_shares": {"O": 0.49, "Si": 0.04, "Hf": 0.13, "Tb": 0.02, "Ba": 0.31}, "threshold_shift_V": -1.382, "largest_force_left_eV_per_angstrom": 0.111, "dopants": {"Ba": {"effective_coordination_number": 5.39, "oxygen_bond_angstrom": 2.71, "share_of_its_oxygens_on_Si": 0.46, "share_of_its_oxygens_on_Hf": 0.62}, "Tb": {"effective_coordination_number": 5.44, "oxygen_bond_angstrom": 2.248, "share_of_its_oxygens_on_Si": 0.33, "share_of_its_oxygens_on_Hf": 0.56}}, "Si_O_Si_bridges": 43, "oxygens_on_one_Si": 10, "O_O_bonds": 0}, "structure_from_the_learned_potentials": {"cell_angstrom": [10.5, 10.5, 30.0], "elements": "O O O O O O Si O Si Si Si O O O O O Si Si Si O O O O O O Si Si Si O O O Si O O O O Si O O O O Si O O O O Si Si O O Si Si O O Si O O O O O Si Si Si Si O O O Si O O O Si O O Hf O O Hf Hf Hf O O O Hf O O O O Hf O O O Hf O O Hf O O O O Hf O Hf O O Hf O O O O O O Hf Hf Hf O Hf Hf O O O Hf Hf O Hf O O O Hf O Hf O O O O O O O O Hf Hf O O Hf O O Tb Ba O Ba Ba O O Tb Ba Ba O O O Ba O", "tags": "01000110010010111010110110011101111010000110111101110000110000011010101022221112112112212212212122211122122221112211111112221112121121212122221111111111111111111", "positions_angstrom": [[2.609, 7.785, 8.447], [7.444, 5.224, 12.002], [5.663, 5.964, 8.664], [4.306, 8.141, 6.499], [8.296, 1.01, 6.336], [8.615, 7.58, 12.529], [10.16, 2.311, 11.874], [8.242, 5.737, 7.659], [5.286, 4.387, 8.598], [5.584, 3.444, 14.895], [10.488, 8.053, 6.613], [6.395, 3.799, 7.588], [3.642, 3.31, 11.863], [2.153, 3.563, 5.879], [5.397, 3.91, 10.091], [1.174, 9.755, 9.668], [2.738, 4.68, 11.478], [8.825, 5.439, 6.173], [1.282, 8.196, 9.27], [3.838, 4.085, 7.936], [4.703, 1.409, 10.25], [3.875, 8.666, 11.172], [0.274, 1.742, 6.169], [8.802, 2.919, 12.597], [6.113, 7.573, 11.92], [6.728, 1.001, 6.666], [0.624, 3.317, 6.413], [8.616, 8.279, 14.115], [7.77, 6.895, 9.976], [9.984, 0.922, 10.992], [6.477, 1.127, 8.294], [5.607, 0.312, 9.434], [1.692, 4.754, 12.672], [6.221, 9.964, 10.708], [6.243, 2.726, 12.101], [6.797, 8.0, 7.683], [1.026, 3.375, 9.49], [1.538, 8.068, 6.095], [9.853, 0.628, 8.363], [2.889, 5.972, 6.424], [6.051, 10.086, 6.242], [2.782, 7.544, 11.668], [1.474, 1.806, 9.473], [4.785, 4.361, 5.519], [10.154, 8.643, 14.41], [2.164, 4.408, 9.993], [4.973, 2.754, 11.1], [0.35, 0.628, 9.637], [9.567, 6.902, 5.875], [10.398, 3.437, 10.675], [5.361, 9.042, 11.749], [7.536, 6.82, 11.58], [9.976, 4.324, 5.843], [4.895, 9.647, 8.563], [7.15, 6.618, 8.476], [6.222, 2.207, 5.682], [1.45, 7.466, 10.714], [2.434, 7.771, 13.212], [7.487, 4.775, 5.41], [0.604, 3.731, 7.967], [3.409, 4.463, 6.402], [5.507, 8.925, 7.245], [6.265, 3.812, 5.968], [7.41, 3.732, 12.648], [3.572, 6.081, 11.488], [0.049, 7.833, 8.265], [0.756, 2.025, 13.014], [2.859, 7.511, 6.863], [5.719, 3.592, 16.518], [9.984, 9.557, 6.264], [5.165, 9.62, 13.248], [9.77, 0.587, 6.756], [8.788, 3.541, 22.576], [1.795, 8.792, 22.583], [7.038, 10.206, 23.062], [3.538, 1.146, 24.59], [8.768, 1.747, 19.414], [5.214, 6.991, 20.345], [3.048, 1.179, 19.745], [5.29, 2.293, 24.164], [1.708, 9.909, 18.727], [0.984, 4.145, 15.585], [3.543, 8.837, 24.541], [6.042, 10.277, 15.021], [1.169, 1.946, 19.467], [1.791, 6.07, 22.774], [7.041, 6.397, 24.586], [3.01, 7.326, 20.038], [7.039, 4.956, 23.06], [1.79, 3.542, 22.579], [5.78, 8.538, 16.066], [5.293, 3.539, 22.577], [3.539, 10.205, 23.065], [7.03, 4.467, 20.971], [8.789, 8.79, 22.58], [8.743, 3.738, 20.214], [0.041, 6.396, 24.588], [5.288, 0.818, 22.776], [7.04, 1.147, 24.586], [1.637, 5.022, 18.523], [1.617, 5.688, 20.3], [3.87, 2.269, 21.026], [8.789, 2.294, 24.161], [3.541, 3.588, 24.535], [2.902, 2.218, 16.015], [1.792, 7.541, 24.166], [1.79, 0.82, 22.775], [0.039, 1.148, 24.588], [3.542, 6.395, 24.586], [6.671, 0.722, 16.967], [10.472, 9.997, 20.863], [3.558, 5.041, 20.965], [0.04, 10.207, 23.064], [3.54, 4.956, 23.06], [8.767, 8.582, 20.541], [4.13, 10.492, 15.948], [7.041, 0.583, 19.101], [4.653, 1.774, 17.003], [8.737, 9.586, 18.733], [7.269, 7.303, 20.376], [4.544, 0.326, 18.529], [5.291, 7.542, 24.162], [1.79, 2.293, 24.164], [0.039, 8.838, 24.539], [5.138, 3.656, 20.407], [7.236, 10.083, 20.835], [3.614, 2.831, 18.426], [8.79, 0.817, 22.773], [1.737, 8.832, 20.448], [5.288, 8.79, 22.577], [4.244, 9.004, 17.318], [3.058, 7.781, 16.402], [5.291, 6.068, 22.771], [8.711, 4.499, 18.444], [7.037, 8.839, 24.536], [3.292, 10.062, 20.95], [7.04, 3.59, 24.538], [10.493, 1.337, 17.062], [0.037, 3.589, 24.535], [0.04, 4.957, 23.061], [8.79, 7.542, 24.165], [8.791, 6.069, 22.774], [10.427, 4.702, 20.899], [10.4, 0.505, 18.852], [7.728, 9.633, 14.223], [0.234, 7.388, 20.283], [1.432, 3.057, 17.459], [4.754, 6.945, 14.212], [8.141, 7.055, 15.061], [1.642, 9.965, 14.789], [0.288, 6.179, 14.19], [5.505, 1.826, 14.746], [6.249, 2.362, 19.319], [2.26, 3.197, 14.149], [8.436, 2.842, 16.522], [3.739, 5.435, 17.269], [5.37, 5.425, 19.196], [7.017, 3.952, 14.234], [5.322, 8.075, 18.725], [7.59, 6.882, 17.597], [4.329, 4.334, 14.429]]}, "structure_after_r2SCAN": {"cell_angstrom": [10.5, 10.5, 30.0], "elements": "O O O O O O Si O Si Si Si O O O O O Si Si Si O O O O O O Si Si Si O O O Si O O O O Si O O O O Si O O O O Si Si O O Si Si O O Si O O O O O Si Si Si Si O O O Si O O O Si O O Hf O O Hf Hf Hf O O O Hf O O O O Hf O O O Hf O O Hf O O O O Hf O Hf O O Hf O O O O O O Hf Hf Hf O Hf Hf O O O Hf Hf O Hf O O O Hf O Hf O O O O O O O O Hf Hf O O Hf O O Tb Ba O Ba Ba O O Tb Ba Ba O O O Ba O", "tags": "01000110010010111010110110011101111010000110111101110000110000011010101022221112112112212212212122211122122221112211111112221112121121212122221111111111111111111", "positions_angstrom": [[2.609, 7.785, 8.447], [7.392, 5.069, 11.989], [5.663, 5.964, 8.664], [4.306, 8.141, 6.499], [8.296, 1.01, 6.336], [8.692, 7.331, 12.489], [10.097, 2.201, 11.824], [8.242, 5.737, 7.659], [5.286, 4.387, 8.598], [5.6, 3.054, 14.91], [10.488, 8.053, 6.613], [6.395, 3.799, 7.588], [3.626, 3.217, 11.808], [2.153, 3.563, 5.879], [5.417, 3.839, 10.062], [1.176, 9.725, 9.684], [2.704, 4.59, 11.524], [8.825, 5.439, 6.173], [1.283, 8.17, 9.277], [3.838, 4.085, 7.936], [4.711, 1.324, 10.26], [3.957, 8.518, 11.011], [0.274, 1.742, 6.169], [8.776, 2.761, 12.628], [6.173, 7.426, 11.827], [6.728, 1.001, 6.666], [0.624, 3.317, 6.413], [8.841, 7.943, 14.07], [7.832, 6.787, 9.95], [9.885, 0.826, 10.941], [6.477, 1.127, 8.294], [5.644, 0.272, 9.437], [1.788, 4.71, 12.818], [6.294, 9.865, 10.644], [6.231, 2.62, 12.079], [6.797, 8.0, 7.683], [0.956, 3.333, 9.502], [1.538, 8.068, 6.095], [9.853, 0.628, 8.363], [2.889, 5.972, 6.424], [6.051, 10.086, 6.242], [2.855, 7.439, 11.575], [1.436, 1.774, 9.497], [4.785, 4.361, 5.519], [10.355, 8.452, 14.223], [2.062, 4.358, 10.06], [4.975, 2.69, 11.074], [0.329, 0.58, 9.641], [9.567, 6.902, 5.875], [10.284, 3.355, 10.643], [5.425, 8.887, 11.639], [7.592, 6.653, 11.549], [9.976, 4.324, 5.843], [4.895, 9.647, 8.563], [7.15, 6.618, 8.476], [6.222, 2.207, 5.682], [1.478, 7.406, 10.688], [2.6, 7.681, 13.125], [7.487, 4.775, 5.41], [0.604, 3.731, 7.967], [3.409, 4.463, 6.402], [5.507, 8.925, 7.245], [6.265, 3.812, 5.968], [7.395, 3.596, 12.674], [3.594, 5.952, 11.401], [0.049, 7.833, 8.265], [0.781, 1.852, 12.847], [2.859, 7.511, 6.863], [5.731, 3.144, 16.534], [9.984, 9.557, 6.264], [5.192, 9.453, 13.118], [9.77, 0.587, 6.756], [8.55, 2.59, 22.36], [1.557, 7.841, 22.367], [6.8, 9.255, 22.845], [3.3, 0.195, 24.374], [8.665, 0.958, 19.232], [5.105, 6.457, 20.228], [2.943, 0.27, 19.562], [5.052, 1.342, 23.948], [1.53, 9.029, 18.505], [0.818, 3.544, 15.54], [3.305, 7.886, 24.325], [6.086, 9.84, 14.923], [1.093, 1.092, 19.266], [1.553, 5.12, 22.557], [6.803, 5.446, 24.369], [2.81, 6.418, 19.991], [6.802, 4.005, 22.844], [1.552, 2.592, 22.363], [5.757, 7.996, 15.837], [5.055, 2.588, 22.361], [3.301, 9.254, 22.849], [6.817, 3.555, 20.76], [8.552, 7.839, 22.363], [8.534, 2.92, 19.994], [-0.197, 5.446, 24.372], [5.05, -0.132, 22.56], [6.802, 0.196, 24.37], [1.483, 4.327, 18.317], [1.425, 4.801, 20.16], [3.787, 1.258, 20.861], [8.551, 1.343, 23.945], [3.303, 2.637, 24.319], [3.029, 1.836, 15.899], [1.554, 6.59, 23.949], [1.552, -0.131, 22.559], [-0.199, 0.197, 24.372], [3.304, 5.444, 24.37], [6.672, 0.129, 16.819], [10.291, 9.166, 20.645], [3.156, 3.919, 20.761], [-0.198, 9.256, 22.848], [3.302, 4.005, 22.844], [8.657, 7.777, 20.304], [4.146, 10.026, 15.795], [6.976, -0.174, 18.919], [4.731, 1.25, 16.998], [8.598, 8.83, 18.505], [7.13, 6.532, 20.057], [4.477, -0.426, 18.337], [5.053, 6.592, 23.945], [1.552, 1.342, 23.947], [-0.199, 7.887, 24.323], [4.885, 2.81, 20.224], [7.026, 9.244, 20.606], [3.548, 2.137, 18.404], [8.552, -0.134, 22.557], [1.528, 7.948, 20.232], [5.05, 7.84, 22.361], [4.188, 8.392, 17.017], [3.014, 7.13, 16.107], [5.053, 5.117, 22.555], [8.577, 3.723, 18.23], [6.8, 7.888, 24.32], [3.12, 9.117, 20.723], [6.802, 2.639, 24.322], [10.46, 0.63, 16.852], [-0.201, 2.638, 24.319], [-0.198, 4.006, 22.845], [8.553, 6.592, 23.948], [8.553, 5.118, 22.558], [10.207, 3.83, 20.687], [10.31, -0.288, 18.598], [7.808, 9.19, 14.234], [-0.031, 6.573, 20.057], [1.413, 2.353, 17.352], [4.782, 6.479, 13.984], [8.587, 6.701, 15.082], [1.769, 9.896, 14.328], [0.782, 6.142, 14.856], [5.691, 1.449, 14.684], [6.064, 1.597, 19.006], [2.24, 2.932, 14.117], [8.515, 2.183, 16.217], [3.703, 4.88, 17.316], [5.102, 4.756, 19.323], [6.976, 3.761, 14.258], [5.035, 7.273, 18.444], [7.506, 6.045, 17.382], [4.342, 3.948, 14.451]]}, "notes_on_the_results": {"known_limit": "Where our DFT code holds a lanthanide's 4f shell in the core, it uses pslibrary's PAW files with an added f projector. That projector was set by agreement with VASP, so a repeat in VASP isn't wholly independent. "}, "run_times": ["melt and quench of 2 cells with the learned potential PET-MAD, 64 runs (161 atoms): 2,252 to 5,806 s each on 4 vCPUs (AMD EPYC, Intel Xeon).", "r²SCAN relaxation in our DFT code, 127 runs (161 atoms): 147 to 1,047 s each on 16 vCPUs (AMD EPYC, Intel Xeon).", "HSE06 single point in our DFT code, 4 runs (161 atoms): 501 to 868 s each on 16 vCPUs (AMD EPYC, Intel Xeon)."]}